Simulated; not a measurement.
{"material": "amorphous SiO₂/largely crystalline HfO₂ with an oxide layer of 75% Dy and 25% Lu", "family": "dipole layers between amorphous silica and largely crystalline hafnia", "design": {"dopant": "Dy", "codopant": "Lu", "share": 25}, "added_cations_1e14_per_cm2": {"Dy": 5.44, "Lu": 1.81}, "method": "Learned potentials made this structure. NEP89 quenched the two films, and PET-MAD relaxed them, and then, with every mass set to 25 u, melted the middle of the stack at 5000 K, held it at 3200 K for 4.5 ps, cooled it to 1400 K in 9 ps and then to 100 K, and relaxed it. r²SCAN in our DFT code at 500 eV (PAW, Γ point, dipole correction) then relaxed it for up to 12 steps, towards 0.12 eV/Å. Atoms tagged 0 stayed where the potentials put them, and those tagged 2 moved as one body. The undoped stacks' and crystalline oxides' values were calculated beforehand in our DFT code, with the same PAW files. A threshold shift is the vacuum step of a blank, which is the same stack with a layer of HfO₂, less this stack's. The learned potential is poor for open 4f shells, so it melted Y in place of Dy, and only the DFT relaxation tells the two apart. There Dy is trivalent, with its 4f electrons held in the core, so their levels are left out of the gap.", "check_against_measurements": "This method missed its check: for six elements, differences between mean shifts were 0.32 V off, where 0.25 was allowed and predicting no change gives 0.44. That supports a large change's direction, and not its size. The other quantities are unchecked. Measured with Dy alone, in other stacks: about −0.25 V from a 1 nm cap, of which an unknown share reached the interface (Van Elshocht et al., Journal of Vacuum Science and Technology B 27, 209, 2009). No measured shift was compared for Lu.", "limits": "There is no silicon channel, gate metal or fixed charge, and the layer was put at the interface by hand. The potentials have no explicit long-range electrostatics. PET-MAD's energies favour large dipoles more than r²SCAN's do, so it probably exaggerates differences between layers. The slab's free faces can set its gap. The melt's height is fixed by an assumed volume for each oxide, which the added thickness mostly repeats.", "note": "This is one small glass. Its step scatters from glass to glass by 0.6 to 1.2 V, depending on the layer, so only the mean of many is a prediction. A state's shares are as our DFT code divides it among the atoms, and another division would give other shares.", "caution": "Some of these results are doubtful; see the notes after them.", "zero_of_the_shifts": "The blank only adds HfO₂ to HfO₂, which should shift nothing, yet its vacuum step lies 0.26 ± 0.05 V from that of the stack with no layer, for an unknown cause. So the zero of these shifts is unsure by about that much, and those from the blank were mostly more negative than the measured ones.", "threshold_shift_of_all_cells_V": {"mean": -0.38, "standard_error": 0.07, "cells": 128, "mean_from_the_stack_with_no_layer": -0.116}, "r2SCAN": {"vacuum_step_hafnia_less_silica_eV": -0.837, "slab_gap_eV": 4.317, "highest_filled_state_shares": {"O": 0.95, "Si": 0.0, "Hf": 0.05, "Lu": 0.0, "Dy": 0.0}, "lowest_empty_state_shares": {"O": 0.51, "Si": 0.04, "Hf": 0.38, "Lu": 0.02, "Dy": 0.05}, "threshold_shift_V": -0.139, "largest_force_left_eV_per_angstrom": 0.292, "dopants": {"Dy": {"effective_coordination_number": 5.8, "oxygen_bond_angstrom": 2.289, "share_of_its_oxygens_on_Si": 0.3, "share_of_its_oxygens_on_Hf": 0.74}, "Lu": {"effective_coordination_number": 4.64, "oxygen_bond_angstrom": 2.185, "share_of_its_oxygens_on_Si": 0.38, "share_of_its_oxygens_on_Hf": 0.38}}, "Si_O_Si_bridges": 42, "oxygens_on_one_Si": 12, "O_O_bonds": 0}, "structure_from_the_learned_potentials": {"cell_angstrom": [10.5, 10.5, 29.0], "elements": "O O O O O O Si O Si Si Si O O O O O Si Si Si O O O O O O Si Si Si O O O Si O O O O Si O O O O Si O O O O Si Si O O Si Si O O Si O O O O O Si Si Si Si O O O Si O O O Si O O Hf O O Hf O Hf O O O Hf O Hf O O O O Hf O Hf Hf Hf Hf O O O O O O Hf O O O Hf O Hf O O O O Hf O O Hf Hf O O O Hf O O Hf O Hf O O O Hf Hf O O O Hf Hf O O O O Hf O O O O O Lu O Dy Dy O Lu O Dy Dy O O O O O Dy Dy O", "tags": "10111001101101000101001001100010000101111001000010001111001111100101010121112212222122111221211121121122211112112222121221122112211122122111222111111111111111111111", "positions_angstrom": [[7.708, 2.424, 9.901], [5.072, 6.774, 6.369], [4.262, 6.203, 10.627], [7.637, 4.802, 11.2], [0.354, 8.356, 11.865], [7.881, 7.636, 6.032], [1.552, 8.604, 6.374], [6.774, 8.781, 11.097], [4.367, 5.0, 9.524], [4.148, 9.952, 6.207], [3.315, 2.821, 16.361], [9.899, 5.993, 11.929], [2.979, 3.093, 6.276], [3.443, 4.468, 16.282], [3.766, 5.393, 8.099], [9.77, 1.144, 8.464], [4.413, 2.364, 6.508], [3.694, 6.127, 12.176], [8.202, 1.289, 8.868], [3.539, 3.772, 10.228], [1.189, 4.68, 7.858], [5.832, 3.13, 6.2], [1.632, 0.214, 12.038], [2.469, 7.542, 7.239], [9.342, 5.638, 5.311], [0.77, 6.853, 11.446], [3.207, 0.573, 11.802], [9.357, 4.074, 5.758], [6.7, 7.83, 8.224], [0.802, 9.751, 7.238], [1.015, 6.594, 9.856], [0.252, 5.694, 8.719], [4.373, 0.968, 5.66], [9.897, 6.681, 7.719], [2.63, 5.498, 5.776], [8.448, 7.281, 10.073], [3.447, 0.871, 8.661], [5.699, 2.992, 11.535], [0.618, 9.854, 9.805], [5.896, 4.434, 9.344], [7.904, 7.006, 13.907], [7.42, 2.819, 6.48], [1.883, 1.278, 8.478], [3.24, 2.144, 12.307], [0.444, 3.66, 5.67], [4.423, 2.023, 8.096], [1.805, 4.212, 6.401], [0.62, 0.262, 8.477], [9.494, 9.612, 14.774], [3.784, 10.035, 7.8], [9.432, 7.019, 6.179], [6.34, 7.835, 6.646], [4.096, 10.266, 12.821], [9.629, 4.908, 9.588], [7.365, 8.578, 9.617], [9.039, 7.988, 16.673], [8.34, 2.939, 5.072], [7.462, 1.465, 7.413], [2.074, 6.371, 12.221], [3.676, 0.552, 10.242], [4.104, 3.343, 11.703], [8.784, 5.8, 10.654], [10.26, 8.475, 15.622], [3.541, 6.37, 6.824], [8.438, 3.956, 7.156], [7.846, 10.142, 9.202], [2.795, 9.296, 5.502], [6.762, 3.627, 10.473], [5.598, 9.187, 6.082], [6.832, 1.332, 17.021], [0.24, 7.899, 5.635], [0.367, 9.935, 11.396], [7.803, 3.108, 21.91], [6.553, 7.927, 16.478], [2.378, 6.608, 19.715], [3.69, 4.783, 19.948], [7.802, 10.109, 21.911], [3.964, 1.354, 22.407], [9.624, 1.768, 16.233], [1.299, 6.603, 23.502], [7.846, 1.356, 23.868], [10.331, 6.605, 22.109], [10.33, 3.105, 22.111], [7.596, 3.044, 19.89], [2.593, 4.854, 23.879], [1.299, 3.103, 23.503], [4.28, 8.785, 15.705], [0.871, 3.296, 18.253], [8.768, 3.259, 18.207], [7.846, 4.855, 23.866], [6.553, 3.102, 23.497], [0.263, 7.179, 14.778], [9.216, 4.854, 22.395], [4.793, 4.915, 18.016], [2.344, 3.077, 19.751], [7.9, 10.189, 19.807], [0.153, 1.353, 23.923], [0.889, 8.771, 16.738], [9.285, 10.196, 18.179], [5.406, 1.352, 23.928], [3.566, 2.751, 18.047], [3.688, 1.442, 20.3], [1.299, 10.102, 23.503], [0.152, 4.855, 23.925], [2.552, 6.607, 21.921], [1.278, 1.068, 19.337], [10.136, 4.877, 18.82], [8.92, 4.562, 20.353], [9.377, 5.57, 14.341], [10.329, 10.103, 22.112], [3.761, 8.29, 20.178], [5.961, 3.401, 18.787], [5.077, 10.103, 22.116], [6.553, 6.602, 23.496], [2.594, 1.357, 23.88], [5.406, 8.352, 23.928], [5.3, 1.346, 18.381], [9.216, 1.354, 22.395], [1.334, 8.468, 19.599], [2.551, 3.108, 21.92], [7.804, 6.607, 21.91], [7.538, 6.428, 17.272], [3.887, 10.348, 18.233], [2.594, 8.356, 23.877], [3.965, 8.353, 22.406], [9.086, 8.627, 20.239], [10.152, 8.195, 18.497], [5.406, 4.853, 23.928], [7.845, 8.355, 23.865], [0.871, 6.378, 18.066], [2.64, 10.122, 19.805], [10.144, 1.628, 18.188], [0.152, 8.352, 23.925], [5.077, 3.103, 22.116], [1.179, 4.909, 20.154], [6.553, 10.102, 23.497], [9.217, 8.353, 22.395], [8.921, 6.546, 18.728], [5.978, 6.407, 18.607], [6.538, 9.671, 18.474], [5.078, 6.602, 22.114], [3.964, 4.853, 22.407], [2.551, 10.109, 21.921], [0.733, 4.664, 14.83], [9.045, 1.469, 20.107], [6.287, 4.907, 16.533], [4.603, 1.949, 15.896], [4.614, 0.093, 14.766], [3.917, 4.59, 12.699], [7.768, 9.928, 16.366], [4.829, 8.338, 17.89], [4.387, 7.07, 13.21], [5.822, 7.699, 14.503], [6.498, 1.266, 20.008], [7.737, 3.222, 16.142], [8.165, 9.083, 12.802], [3.409, 6.559, 17.906], [9.499, 0.051, 11.913], [8.796, 3.64, 14.19], [2.019, 2.139, 15.742], [6.607, 9.766, 14.354], [1.904, 6.164, 16.057], [0.28, 2.561, 14.583], [8.911, 5.243, 16.286]]}, "structure_after_r2SCAN": {"cell_angstrom": [10.5, 10.5, 29.0], "elements": "O O O O O O Si O Si Si Si O O O O O Si Si Si O O O O O O Si Si Si O O O Si O O O O Si O O O O Si O O O O Si Si O O Si Si O O Si O O O O O Si Si Si Si O O O Si O O O Si O O Hf O O Hf O Hf O O O Hf O Hf O O O O Hf O Hf Hf Hf Hf O O O O O O Hf O O O Hf O Hf O O O O Hf O O Hf Hf O O O Hf O O Hf O Hf O O O Hf Hf O O O Hf Hf O O O O Hf O O O O O Lu O Dy Dy O Lu O Dy Dy O O O O O Dy Dy O", "tags": "10111001101101000101001001100010000101111001000010001111001111100101010121112212222122111221211121121122211112112222121221122112211122122111222111111111111111111111", "positions_angstrom": [[7.77, 2.467, 9.881], [5.072, 6.774, 6.369], [4.357, 6.138, 10.651], [7.655, 4.889, 11.179], [0.578, 8.463, 11.826], [7.881, 7.636, 6.032], [1.552, 8.604, 6.374], [6.562, 8.781, 10.974], [4.416, 4.968, 9.501], [4.148, 9.952, 6.207], [3.618, 2.936, 15.918], [9.995, 6.123, 11.842], [2.979, 3.093, 6.276], [3.834, 4.577, 15.789], [3.766, 5.393, 8.099], [9.77, 1.144, 8.464], [4.413, 2.364, 6.508], [3.713, 6.03, 12.165], [8.202, 1.289, 8.868], [3.614, 3.71, 10.191], [1.189, 4.68, 7.858], [5.832, 3.13, 6.2], [1.436, 0.538, 11.915], [2.469, 7.542, 7.239], [9.342, 5.638, 5.311], [0.868, 6.961, 11.348], [3.082, 0.547, 11.776], [9.357, 4.074, 5.758], [6.7, 7.83, 8.224], [0.802, 9.751, 7.238], [1.05, 6.654, 9.766], [0.252, 5.694, 8.719], [4.373, 0.968, 5.66], [9.897, 6.681, 7.719], [2.63, 5.498, 5.776], [8.458, 7.399, 10.133], [3.447, 0.871, 8.661], [5.797, 3.023, 11.513], [0.676, 9.811, 9.752], [5.952, 4.435, 9.288], [8.117, 7.071, 13.7], [7.42, 2.819, 6.48], [1.883, 1.278, 8.478], [3.395, 2.058, 12.32], [0.444, 3.66, 5.67], [4.423, 2.023, 8.096], [1.805, 4.212, 6.401], [0.62, 0.262, 8.477], [9.613, 9.729, 14.317], [3.784, 10.035, 7.8], [9.432, 7.019, 6.179], [6.34, 7.835, 6.646], [3.706, 10.024, 12.803], [9.622, 4.959, 9.6], [7.306, 8.615, 9.579], [9.376, 8.15, 16.252], [8.34, 2.939, 5.072], [7.462, 1.465, 7.413], [2.126, 6.343, 12.089], [3.638, 0.52, 10.24], [4.19, 3.272, 11.662], [8.808, 5.894, 10.659], [10.541, 8.737, 15.193], [3.541, 6.37, 6.824], [8.438, 3.956, 7.156], [7.802, 10.162, 9.169], [2.795, 9.296, 5.502], [6.834, 3.68, 10.44], [5.598, 9.187, 6.082], [7.138, 1.495, 16.461], [0.24, 7.899, 5.635], [0.32, 10.0, 11.313], [8.195, 3.312, 21.392], [6.875, 8.171, 16.24], [2.691, 6.78, 19.23], [4.096, 4.904, 19.481], [8.194, 10.314, 21.393], [4.356, 1.559, 21.889], [9.924, 1.965, 15.693], [1.691, 6.808, 22.984], [8.238, 1.561, 23.349], [10.723, 6.81, 21.59], [10.722, 3.31, 21.592], [8.01, 3.253, 19.368], [2.985, 5.058, 23.36], [1.691, 3.308, 22.985], [4.302, 8.364, 15.536], [1.242, 3.47, 17.787], [9.167, 3.359, 17.7], [8.238, 5.06, 23.348], [6.945, 3.307, 22.979], [0.652, 7.428, 14.452], [9.608, 5.059, 21.877], [5.133, 5.036, 17.536], [2.7, 3.269, 19.26], [8.257, 10.448, 19.323], [0.545, 1.558, 23.405], [1.111, 9.27, 16.276], [9.535, 10.428, 17.664], [5.799, 1.557, 23.41], [3.954, 2.94, 17.59], [4.084, 1.603, 19.772], [1.691, 10.307, 22.985], [0.544, 5.059, 23.406], [2.945, 6.812, 21.403], [1.649, 1.223, 18.81], [10.513, 5.096, 18.205], [9.348, 4.742, 19.794], [9.772, 5.769, 14.16], [10.721, 10.308, 21.594], [4.156, 8.498, 19.699], [6.479, 3.585, 18.03], [5.469, 10.308, 21.597], [6.945, 6.807, 22.978], [2.986, 1.562, 23.362], [5.798, 8.557, 23.41], [5.667, 1.473, 17.868], [9.608, 1.559, 21.877], [1.727, 8.668, 19.125], [2.943, 3.313, 21.402], [8.196, 6.812, 21.392], [7.913, 6.666, 16.97], [4.211, 10.481, 17.643], [2.986, 8.56, 23.359], [4.358, 8.558, 21.888], [9.472, 8.899, 19.74], [10.532, 8.448, 18.034], [5.798, 5.058, 23.41], [8.237, 8.56, 23.347], [1.246, 6.662, 17.516], [3.01, 10.333, 19.287], [10.543, 1.793, 17.612], [0.544, 8.557, 23.407], [5.469, 3.308, 21.597], [1.56, 5.122, 19.598], [6.945, 10.307, 22.979], [9.609, 8.558, 21.877], [9.332, 6.806, 18.366], [6.366, 6.472, 18.254], [6.787, 9.965, 18.07], [5.47, 6.807, 21.596], [4.356, 5.058, 21.889], [2.943, 10.314, 21.403], [1.1, 4.893, 14.454], [9.438, 1.677, 19.616], [6.559, 5.403, 15.884], [4.782, 1.901, 15.455], [4.531, -0.193, 14.668], [3.888, 4.489, 12.656], [7.994, 10.074, 15.913], [5.184, 8.427, 17.654], [4.29, 6.863, 13.376], [6.045, 7.318, 14.454], [6.87, 1.545, 19.508], [8.047, 3.403, 15.755], [8.038, 9.07, 12.59], [3.782, 6.637, 17.512], [9.35, -0.016, 11.604], [9.137, 3.904, 13.858], [2.231, 2.317, 15.44], [6.525, 9.643, 14.108], [2.573, 6.556, 15.47], [0.634, 2.801, 14.124], [9.297, 5.371, 16.111]]}, "notes_on_the_results": {"known_limit": "Where our DFT code holds a lanthanide's 4f shell in the core, it uses pslibrary's PAW files with an added f projector. That projector was set by agreement with VASP, so a repeat in VASP isn't wholly independent. "}, "run_times": ["melt and quench of 2 cells with the learned potential PET-MAD, 64 runs (164 atoms): 1,991 to 6,834 s each on 4 vCPUs (AMD EPYC, Intel Xeon).", "r²SCAN relaxation in our DFT code, 128 runs (164 atoms): 151 to 884 s each on 16 vCPUs (AMD EPYC, Intel Xeon).", "HSE06 single point in our DFT code, 4 runs (164 atoms): 485 to 964 s each on 16 vCPUs (AMD EPYC, Intel Xeon)."]}